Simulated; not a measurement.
{"formula": "KCo2Se2", "space_group": "I4/mmm", "property": "Bader charges", "method": {"name": "r²SCAN, with Bader's analysis of the density", "program": "our DFT code", "known_error": "In our tests on over 100 crystals, our DFT code's and VASP's mean charges of an element differed by 0.01 e in the median, and by about 0.3 e at most, in perchlorates, where our DFT code's match a calculation with all the electrons."}, "notes": ["A Bader charge is not an oxidation state: in a salt it's usually smaller, and in an alloy it also counts how the atoms share the space.", "Our own script averages the atoms' charges, and gives any maximum of the density on a bond between two like atoms of a non-metal or metalloid to those atoms.", "The remaining notes are on the crystal's structure and ground state.", "r²SCAN's large moments can open a gap in a chalcogenide or pnictide of Fe, Co or Ni that is really a metal, as FeSe is, though a real gap may also be over twice as wide.", "r²SCAN can choose the wrong magnetic order, or give one to a crystal that really has none.", "r²SCAN puts the magnetic metals Cr, Fe and Co too low in energy beside many of their compounds, so this crystal's energy above the hull may be too high."], "caution": "The crystal's structure or ground state is in some doubt; see the notes after the results.", "values": {"mean_charges_e": {"K": 0.81, "Co": 0.54, "Se": -0.94}, "mean_basin_volumes_Å3": {"K": 20.5, "Co": 12.8, "Se": 29.2}}, "structure": {"cell": {"a": 3.817, "c": 14.336}, "sites": [["K", "2a", 0, 0, 0], ["Co", "4d", 0, 0.5, 0.25], ["Se", "4e", 0, 0, 0.3561]], "relaxed_in": "r²SCAN", "starting_structure": "a calculated one from the Materials Project"}, "ground_state": {"method": "r²SCAN", "program": "our DFT code", "energy_above_hull_meV_per_atom": 45, "magnetic_order": "antiferromagnetic", "kind_of_order_is_decided_in_this_method": false}, "notes_on_the_results": {"notes": ["The remaining notes are on the crystal's structure and ground state.", "In its magnetic order, a distortion strains the crystal by up to 0.4% and shifts atoms by up to 0.09 Å, which is averaged out in the structure that is given."]}, "run_times": {"this_property": ["Our DFT code, r²SCAN single point with Bader charges (20 atoms, 288 k-points, spin-polarised): 78 s on 16 vCPUs (AMD EPYC)."]}}